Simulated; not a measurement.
{"formula": "Ti(PO4)F", "space_group": "C2/c", "property": "electric field gradients and quadrupole couplings", "method": {"name": "r²SCAN", "program": "dft", "known_error": "In our tests on 74 crystals, 83 quadrupole couplings of various elements lay typically 10% from the measured ones, and within 25% four times in five, though small ones can be far off."}, "notes": ["The gradients are for atoms at rest. Vzz is the tensor's principal value of largest size. A coupling is the size of eQVzz/h, for the isotope's tabulated quadrupole moment Q (Stone, IAEA, INDC(NDS)-0833, 2021). A site's number counts its element's sites in the structure's order.", "The remaining notes are on the crystal's structure and ground state.", "In a wide-gap oxide of Ti, V, Nb, Ta, Mo or W, the gap in r²SCAN is typically 0 to 15% below the measured edge of absorption, by our tests."], "caution": "Some of these results are doubtful; see the notes after them.", "values": {"sites": {"Ti": {"Vzz_1e21_V_per_m2": 7.5, "asymmetry": 0.17, "Vzz_axis": "towards a neighbouring F", "isotope": "49Ti", "quadrupole_coupling_size_MHz": 44.8, "highest_NQR_line_MHz": 9.57}, "P": {"Vzz_1e21_V_per_m2": -1.16, "asymmetry": 0.94}, "O1": {"Vzz_1e21_V_per_m2": 9.23, "asymmetry": 0.13, "isotope": "17O", "quadrupole_coupling_size_MHz": 5.71, "highest_NQR_line_MHz": 1.71}, "O2": {"Vzz_1e21_V_per_m2": 9.12, "asymmetry": 0.22, "isotope": "17O", "quadrupole_coupling_size_MHz": 5.65, "highest_NQR_line_MHz": 1.68}, "F": {"Vzz_1e21_V_per_m2": 9.64, "asymmetry": 0.27}}}, "structure": {"cell": {"a": 7.334, "b": 7.122, "c": 7.317, "beta": 118.73}, "sites": [["Ti", "4c", 0.25, 0.25, 0], ["P", "4e", 0, 0.1286, 0.25], ["O", "8f", 0.1034, 0.2539, 0.1567], ["O", "8f", 0.1644, 0.0027, 0.4199], ["F", "4e", 0, 0.6684, 0.25]], "relaxed_in": "r²SCAN", "starting_structure": "a calculated one from the Materials Project"}, "ground_state": {"method": "r²SCAN", "program": "dft", "energy_above_hull_meV_per_atom": 0, "magnetic_order": "none"}, "notes_on_the_results": {"notes": ["Where the asymmetry is near 1, Vzz's sign and axis say little.", "The remaining notes are on the crystal's structure and ground state.", "The crystal's relaxation began in space group P-1 with 14 atoms in the primitive cell, and ended within 0.03 Å of the higher symmetry of space group C2/c."]}, "run_times": {"this_property": ["r²SCAN single point with electric field gradients (14 atoms, 240 k-points): 7 s on 16 vCPUs (AMD EPYC)."]}}